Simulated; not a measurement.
{"subject": "Diffusion of Ni in place of Si, with one Si vacancy, along the (211) twin boundary of WSi2 (C11b)", "series": ["Vacancies, alone or with a guest, diffusing along the (211) twin boundary of WSi2 (C11b), in which the moving element changes", "Diffusion of Ni in place of Si, with one Si vacancy, along grain boundaries of WSi2 (C11b), in which the boundary changes"], "method": "Plane-wave PAW r²SCAN, at a cutoff of 480 eV, with no spin–orbit coupling, zero-point energy, tunnelling or entropy. The periodic cell has 162 sites and one defect, 8.4 Å from its images. Its size is fixed, as are the atoms at its second boundary, 12.9 Å away. The perfect crystal's cell has 81 sites, and meshes that are about as dense. The perfect crystal's lowest form was also relaxed in r²SCAN in a cell of 432 sites. That changes its lowest energy by -0.75 eV in r²SCAN, -0.67 eV in PBEsol and -0.65 eV in RPBE, and the segregation energies count from there. The perfect crystal's barriers are still the smaller cell's. A learned potential proposed the defect's forms and the hops between them, some of several atoms at once, within about 4.5 Å of the boundary. An optimiser of ours then relaxed on r²SCAN's forces the forms that might be lowest, and the forms and saddles of the lowest routes, aiming at 0.03 eV/Å, on 4 k-points and with a Gaussian smearing of 0.25 eV. It passed by those of the host's hops that the potential, corrected by the case's DFT results, put about 0.3 eV or more under their route's top. Hops in which atoms pass from site to site in a ring round the cell, or that take an antisite about half its width from the rest of the defect, were left out. Each relaxed hop was traced from end to end, in steps that move no atom by more than about 1 Å, so a short one may have no points but its ends and its top. No frequencies were calculated. Each energy is a single point on 27 k-points, with a search for lower electronic states, extrapolated from a smearing of 0.15 eV. There the program solves a few k-points and interpolates to the rest, and the search's trials take a coarser mesh. The other methods are such single points on r²SCAN's deciding structures, on 27 k-points, scaled to their own volume of WSi2: PBEsol (360 eV, lengths × 0.9988) and RPBE (360 eV, lengths × 1.011). Lengths, charges and moments are r²SCAN's. A route is a chain of hops that carries Ni on without end, at least partly along the named direction, and its migration barrier is its highest point over that defect's lowest form. A guest and its vacancy or extra atom travel together, within about half the cell's width, so routes on which they part are left out. Of the host's atoms only Si was sent from site to site, so forms and routes with antisites weren't sought, though any that turned up count. They could raise or lower the barrier. Each migration barrier counts from the lowest state in its own cell, so where the boundary binds the mover it can have a higher one than the crystal and still carry more.", "known_errors": "In random cases without a gap, a second search, twice as hard and on another potential, changed the easiest direction's value by 0.03 eV on average (2% of the mean value), and by over 0.1 eV in 4 of 32, and the other direction's by 0.02 eV on average (1% of the mean value), and by over 0.1 eV in 3 of 32. In tests, mostly of metals' grain boundaries, a new search in a cell of about twice the area changed the easiest direction's value by 0.15 eV on average (8% of the mean value), and by over 0.1 eV in 7 of 12, and the other direction's by 0.13 eV on average (6% of the mean value), and by over 0.1 eV in 3 of 11. One ordered boundary or interface at 0 K isn't a real one, which is more disordered and has many routes. In MoSi2 and WSi2 a defect's energy can converge slowly with the cell's size. So a weak binding's sign may differ at a lower coverage. ", "lab_check": "Too few measurements could be compared to pass or fail our migration barriers in conducting compounds. The mean error of r²SCAN was 1.56 eV for 3 loosely measured activation energies of guests in films of TiN (205% of their size, with all of ours too high). Such measurements disagree widely, and a film may have open gaps between its grains.", "clean_boundary": {"method": "r²SCAN", "crystal": "C11b", "disorientation_deg": 42.16, "energy_J_m2": 1.596, "excess_volume_A": 0.22, "work_of_separation_J_m2": 3.33, "roomiest_hole_radius_A": 2.23, "roomiest_hole_radius_in_the_bulk_A": 1.74, "repeat_in_coincidence_cells": 1, "found_by": "A search of 1,173 trials on interatomic potentials, ranked by the learned PET-MAD, varied the grains' slide, the boundary's number of atoms and its repeat, at the crystal's composition. r²SCAN relaxed the lowest candidates, and this is the lowest of those that ended soundly, or the simplest that ties with it."}, "in_the_perfect_crystal": [{"defect": "Ni in place of Si, with one Si vacancy", "searched": {"PET-MAD": {"starts": 42, "forms": 12, "paths": 22}, "r²SCAN": {"forms": 8, "paths": 2}}, "forms": [{"form": "A", "Ni": {"neighbours_A": {"Si": [2.47, 2.48, 2.48, 2.48, 2.55, 3.17, 3.17, 3.18, 3.18], "W": [2.61, 2.68, 2.68, 2.68, 2.69]}, "next_atom_beyond_those_A": 4.1, "Voronoi_volume_A3": 12.8, "from_the_nearest_Si_site_A": 0.07, "Bader_charge_e": -0.28, "moment_muB": 0.0}, "emptiest_Si_site_before_it_was_emptied": {"neighbours_A": {"Si": [2.58, 2.63, 2.63, 2.63, 2.63, 3.21, 3.21, 3.21, 3.21], "W": [2.61, 2.61, 2.61, 2.61, 2.61]}, "next_atom_beyond_those_A": 4.12, "Voronoi_volume_A3": 13.4}, "nearest_atom_to_that_site_now_A": 2.44, "Ni_to_that_A": 6.45, "over_the_lowest_form_eV": {"r²SCAN": 0.0}}, {"form": "B", "Ni": {"neighbours_A": {"Si": [2.47, 2.47, 2.49, 2.49, 2.55, 3.18, 3.18, 3.19, 3.19], "W": [2.62, 2.63, 2.68, 2.68, 2.69]}, "next_atom_beyond_those_A": 4.11, "Voronoi_volume_A3": 12.8, "from_the_nearest_Si_site_A": 0.06, "Bader_charge_e": -0.28, "moment_muB": 0.0}, "emptiest_Si_site_before_it_was_emptied": {"neighbours_A": {"Si": [2.58, 2.63, 2.63, 2.63, 2.63, 3.21, 3.21, 3.21, 3.21], "W": [2.61, 2.61, 2.61, 2.61, 2.61]}, "next_atom_beyond_those_A": 4.12, "Voronoi_volume_A3": 13.4}, "nearest_atom_to_that_site_now_A": 2.46, "Ni_to_that_A": 5.25, "over_the_lowest_form_eV": {"r²SCAN": 0.03}}, {"form": "C", "Ni": {"neighbours_A": {"Si": [2.48, 2.48, 2.48, 2.48, 2.54, 3.18, 3.18, 3.19, 3.19], "W": [2.62, 2.69, 2.69, 2.69, 2.69]}, "next_atom_beyond_those_A": 4.06, "Voronoi_volume_A3": 12.9, "from_the_nearest_Si_site_A": 0.07, "Bader_charge_e": -0.28, "moment_muB": 0.17}, "emptiest_Si_site_before_it_was_emptied": {"neighbours_A": {"Si": [2.58, 2.63, 2.63, 2.63, 2.63, 3.21, 3.21, 3.21, 3.21], "W": [2.61, 2.61, 2.61, 2.61, 2.61]}, "next_atom_beyond_those_A": 4.12, "Voronoi_volume_A3": 13.4}, "nearest_atom_to_that_site_now_A": 2.45, "Ni_to_that_A": 6.36, "over_the_lowest_form_eV": {"r²SCAN": 0.07}}, {"form": "D", "Ni": {"neighbours_A": {"Si": [2.43, 2.43, 2.58, 2.6, 3.02, 3.02], "W": [2.62, 2.62, 2.7, 2.7, 2.78]}, "next_atom_beyond_those_A": 3.27, "Voronoi_volume_A3": 14.5, "from_the_nearest_Si_site_A": 0.15, "Bader_charge_e": -0.18, "moment_muB": 0.46}, "emptiest_Si_site_before_it_was_emptied": {"neighbours_A": {"Si": [2.58, 2.63, 2.63, 2.63, 2.63, 3.21, 3.21, 3.21, 3.21], "W": [2.61, 2.61, 2.61, 2.61, 2.61]}, "next_atom_beyond_those_A": 4.12, "Voronoi_volume_A3": 13.4}, "nearest_atom_to_that_site_now_A": 2.46, "Ni_to_that_A": 2.48, "over_the_lowest_form_eV": {"r²SCAN": 0.16}}, {"form": "E", "Ni": {"neighbours_A": {"Si": [2.4, 2.41, 2.49, 2.54, 2.54], "W": [2.64, 2.64, 2.67, 2.72, 2.72]}, "next_atom_beyond_those_A": 3.17, "Voronoi_volume_A3": 12.9, "from_the_nearest_Si_site_A": 0.1, "Bader_charge_e": -0.33, "moment_muB": 0.26}, "emptiest_Si_site_before_it_was_emptied": {"neighbours_A": {"Si": [2.58, 2.63, 2.63, 2.63, 2.63, 3.21, 3.21, 3.21, 3.21], "W": [2.61, 2.61, 2.61, 2.61, 2.61]}, "next_atom_beyond_those_A": 4.12, "Voronoi_volume_A3": 13.4}, "nearest_atom_to_that_site_now_A": 2.44, "Ni_to_that_A": 3.12, "over_the_lowest_form_eV": {"r²SCAN": 0.33}}], "main_hops": [{"hop": 1, "between_forms": ["D", "D"], "atoms_that_move_A": [["Ni", 2.33]], "Ni_at_the_top": {"neighbours_A": {"Si": [2.44, 2.45, 2.65, 2.65, 3.0, 3.05], "W": [2.46, 2.48, 2.92, 2.92]}, "next_atom_beyond_those_A": 3.51, "Voronoi_volume_A3": 15.8, "Bader_charge_e": -0.08, "moment_muB": 0.55}, "top_over_its_two_ends_eV": {"r²SCAN": [0.29, 0.29]}, "top_over_the_lowest_form_eV": {"r²SCAN": 0.45}}, {"hop": 2, "between_forms": ["E", "D"], "atoms_that_move_A": [["Si", 2.31]], "Si_at_the_top": {"neighbours_A": {"Si": [2.36], "W": [2.39, 2.44], "Ni": [2.39]}, "next_atom_beyond_those_A": 2.76, "Voronoi_volume_A3": 16.1, "Bader_charge_e": 0.07, "moment_muB": 0.0}, "top_over_its_two_ends_eV": {"r²SCAN": [0.21, 0.37]}, "top_over_the_lowest_form_eV": {"r²SCAN": 0.53}}], "lowest_route_in_any_direction": {"hops_in_a_repeat": 10, "repeat_A": 4.54, "highest_hop": 2, "migration_barrier_eV": {"r²SCAN": 0.53, "PBEsol": 0.54, "RPBE": 0.47}}}], "at_the_boundary": [{"defect": "Ni in place of Si, with one Si vacancy", "searched": {"PET-MAD": {"starts": 169, "forms": 156, "paths": 344}, "r²SCAN": {"forms": 28, "paths": 22, "further_tops_looked_at": 7}}, "forms": [{"form": "A", "Ni": {"height_A": 0.0, "neighbours_A": {"Si": [2.19, 2.19, 2.19, 2.19], "W": [2.59, 2.71, 2.71, 2.74, 2.74]}, "next_atom_beyond_those_A": 3.51, "Voronoi_volume_A3": 12.3, "from_the_nearest_Si_site_A": 1.74, "Bader_charge_e": -1.1, "moment_muB": 0.0}, "emptiest_Si_site_before_it_was_emptied": {"height_A": 0.0, "neighbours_A": {"Si": [2.4, 2.4, 2.57, 2.78, 2.78], "W": [2.47, 2.48, 2.48, 2.5]}, "next_atom_beyond_those_A": 3.38, "Voronoi_volume_A3": 13.2}, "nearest_atom_to_that_site_now_A": 2.2, "Ni_to_that_A": 3.51, "over_the_lowest_form_eV": {"r²SCAN": 0.0}}, {"form": "B", "Ni": {"height_A": 1.0, "neighbours_A": {"Si": [2.18, 2.49, 2.5, 2.51, 2.58], "W": [2.61, 2.68, 2.7, 2.72]}, "next_atom_beyond_those_A": 3.15, "Voronoi_volume_A3": 13.2, "from_the_nearest_Si_site_A": 0.23, "Bader_charge_e": -0.41, "moment_muB": 0.0}, "emptiest_Si_site_before_it_was_emptied": {"height_A": 0.0, "neighbours_A": {"Si": [2.4, 2.4, 2.57, 2.78, 2.78], "W": [2.47, 2.48, 2.48, 2.5]}, "next_atom_beyond_those_A": 3.38, "Voronoi_volume_A3": 13.2}, "nearest_atom_to_that_site_now_A": 2.22, "Ni_to_that_A": 4.35, "over_the_lowest_form_eV": {"r²SCAN": 1.29}}, {"form": "C", "Ni": {"height_A": 0.0, "neighbours_A": {"Si": [2.41, 2.49, 2.5, 2.78, 2.79], "W": [2.61, 2.62, 2.66, 2.94]}, "next_atom_beyond_those_A": 3.14, "Voronoi_volume_A3": 14.7, "from_the_nearest_Si_site_A": 0.22, "Bader_charge_e": -0.11, "moment_muB": 0.6}, "emptiest_Si_site_before_it_was_emptied": {"height_A": 0.0, "neighbours_A": {"Si": [2.4, 2.4, 2.57, 2.78, 2.78], "W": [2.47, 2.48, 2.48, 2.5]}, "next_atom_beyond_those_A": 3.38, "Voronoi_volume_A3": 13.2}, "nearest_atom_to_that_site_now_A": 2.23, "Ni_to_that_A": 3.85, "over_the_lowest_form_eV": {"r²SCAN": 1.38}}, {"form": "D", "Ni": {"height_A": 0.12, "neighbours_A": {"Si": [2.35, 2.37, 2.62, 2.74], "W": [2.56, 2.73, 2.76, 2.92]}, "next_atom_beyond_those_A": 3.09, "Voronoi_volume_A3": 15.2, "from_the_nearest_Si_site_A": 0.17, "Bader_charge_e": -0.26, "moment_muB": 0.16}, "emptiest_Si_site_before_it_was_emptied": {"height_A": 1.21, "neighbours_A": {"Si": [2.43, 2.51, 2.62, 2.67, 2.73], "W": [2.48, 2.6, 2.61, 2.67]}, "next_atom_beyond_those_A": 3.06, "Voronoi_volume_A3": 13.9}, "nearest_atom_to_that_site_now_A": 2.09, "Ni_to_that_A": 2.57, "over_the_lowest_form_eV": {"r²SCAN": 1.4}}, {"form": "E", "Ni": {"height_A": 0.05, "neighbours_A": {"Si": [2.37, 2.4, 2.47, 2.82, 2.89], "W": [2.62, 2.65, 2.7]}, "next_atom_beyond_those_A": 3.08, "Voronoi_volume_A3": 14.9, "from_the_nearest_Si_site_A": 0.35, "Bader_charge_e": -0.2, "moment_muB": 0.0}, "emptiest_Si_site_before_it_was_emptied": {"height_A": 2.45, "neighbours_A": {"Si": [2.58, 2.59, 2.64, 2.66, 2.78, 3.09, 3.18, 3.2, 3.24], "W": [2.58, 2.61, 2.62, 2.63, 2.74]}, "next_atom_beyond_those_A": 4.09, "Voronoi_volume_A3": 13.9}, "nearest_atom_to_that_site_now_A": 2.45, "Ni_to_that_A": 5.14, "over_the_lowest_form_eV": {"r²SCAN": 1.91}}, {"form": "F", "Ni": {"height_A": 2.2, "neighbours_A": {"Si": [2.43, 2.51, 2.58, 2.59, 2.62, 2.74], "W": [2.63, 2.65, 2.66, 2.75, 2.92]}, "next_atom_beyond_those_A": 3.32, "Voronoi_volume_A3": 13.6, "from_the_nearest_Si_site_A": 0.3, "Bader_charge_e": -0.26, "moment_muB": 0.19}, "emptiest_Si_site_before_it_was_emptied": {"height_A": 1.21, "neighbours_A": {"Si": [2.43, 2.51, 2.62, 2.67, 2.73], "W": [2.48, 2.6, 2.61, 2.67]}, "next_atom_beyond_those_A": 3.06, "Voronoi_volume_A3": 13.9}, "nearest_atom_to_that_site_now_A": 2.3, "Ni_to_that_A": 2.84, "over_the_lowest_form_eV": {"r²SCAN": 1.96}}, {"form": "G", "Ni": {"height_A": 1.14, "neighbours_A": {"Si": [2.29, 2.4, 2.43, 2.55, 2.58], "W": [2.57, 2.65, 2.66, 2.81]}, "next_atom_beyond_those_A": 3.17, "Voronoi_volume_A3": 13.7, "from_the_nearest_Si_site_A": 0.18, "Bader_charge_e": -0.41, "moment_muB": 0.0}, "emptiest_Si_site_before_it_was_emptied": {"height_A": 2.45, "neighbours_A": {"Si": [2.58, 2.59, 2.64, 2.66, 2.78, 3.09, 3.18, 3.2, 3.24], "W": [2.58, 2.61, 2.62, 2.63, 2.74]}, "next_atom_beyond_those_A": 4.09, "Voronoi_volume_A3": 13.9}, "nearest_atom_to_that_site_now_A": 2.44, "Ni_to_that_A": 2.97, "over_the_lowest_form_eV": {"r²SCAN": 2.23}}], "main_hops": [{"hop": 1, "between_forms": ["B", "D"], "atoms_that_move_A": [["Ni", 2.56], ["Si", 2.24]], "Ni_at_the_top": {"height_A": 0.54, "neighbours_A": {"Si": [2.13, 2.21], "W": [2.37]}, "next_atom_beyond_those_A": 2.62, "Voronoi_volume_A3": 15.4, "Bader_charge_e": -0.72, "moment_muB": 0.0}, "top_over_its_two_ends_eV": {"r²SCAN": [1.12, 1.02]}, "top_over_the_lowest_form_eV": {"r²SCAN": 2.42}}, {"hop": 2, "between_forms": ["one that isn't listed", "G"], "atoms_that_move_A": [["Si", 3.02]], "Si_at_the_top": {"height_A": 0.57, "neighbours_A": {"Ni": [2.27], "Si": [2.44, 2.72], "W": [2.6, 2.69, 2.73, 2.74]}, "next_atom_beyond_those_A": 2.99, "Voronoi_volume_A3": 15.9, "Bader_charge_e": 0.05, "moment_muB": 0.0}, "top_over_the_lowest_form_eV": {"r²SCAN": 2.44}}, {"hop": 3, "between_forms": ["F", "G"], "atoms_that_move_A": [["Ni", 2.72]], "Ni_at_the_top": {"height_A": 1.38, "neighbours_A": {"Si": [2.18, 2.2]}, "next_atom_beyond_those_A": 2.49, "Voronoi_volume_A3": 15.4, "Bader_charge_e": -0.59, "moment_muB": 0.0}, "top_over_its_two_ends_eV": {"r²SCAN": [0.58, 0.3]}, "top_over_the_lowest_form_eV": {"r²SCAN": 2.53}}, {"hop": 4, "between_forms": ["E", "C"], "atoms_that_move_A": [["Si", 2.51]], "Si_at_the_top": {"height_A": 0.82, "neighbours_A": {"Si": [2.23, 2.36], "W": [2.43, 2.5, 2.5]}, "next_atom_beyond_those_A": 2.92, "Voronoi_volume_A3": 15.9, "Bader_charge_e": -0.23, "moment_muB": 0.0}, "top_over_its_two_ends_eV": {"r²SCAN": [0.74, 1.27]}, "top_over_the_lowest_form_eV": {"r²SCAN": 2.65}}, {"hop": 5, "between_forms": ["one that isn't listed", "E"], "atoms_that_move_A": [["Si", 2.27]], "Si_at_the_top": {"height_A": 2.06, "neighbours_A": {"W": [2.47, 2.47, 2.49, 2.51], "Si": [2.56]}, "next_atom_beyond_those_A": 3.15, "Voronoi_volume_A3": 17.4, "Bader_charge_e": -0.12, "moment_muB": 0.0}, "top_over_the_lowest_form_eV": {"r²SCAN": 2.7}}], "lowest_route_along_[1-20]": {"hops_in_a_repeat": 14, "repeat_A": {"[1-20]": 7.18, "[21-5]": 0.0}, "highest_hop": 3, "migration_barrier_eV": {"r²SCAN": 2.53, "PBEsol": 2.67, "RPBE": 2.39}}, "lowest_route_along_[21-5]": {"hops_in_a_repeat": 10, "repeat_A": {"[1-20]": 2.15, "[21-5]": 3.97}, "highest_hop": 5, "migration_barrier_eV": {"r²SCAN": 2.7, "PBEsol": 2.73, "RPBE": 2.48}}}], "result": {"in the perfect crystal": {"migration_barrier_eV": {"r²SCAN": 0.53, "PBEsol": 0.54, "RPBE": 0.47}}, "along [1-20]": {"migration_barrier_eV": {"r²SCAN": 2.53, "PBEsol": 2.67, "RPBE": 2.39}}, "along [21-5]": {"migration_barrier_eV": {"r²SCAN": 2.7, "PBEsol": 2.73, "RPBE": 2.48}}, "segregation_energy_eV_negative_if_bound": {"r²SCAN": -2.32, "PBEsol": -2.27, "RPBE": -2.0}, "easiest_direction_less_the_perfect_crystal_eV": {"r²SCAN": 2.0, "PBEsol": 2.13, "RPBE": 1.92}, "agreement": "The methods agree on the sign. In r²SCAN, PBEsol and RPBE the migration barrier is higher along the boundary. They span 0.21 eV, or 10% of the largest.", "log10_rates": {"about": "The common logarithm of (kT/h) exp(−E/kT), per second, with that migration barrier as E. The prefactor is assumed, and entropies and correlation are left out, so it may be off by a few powers of ten. It's for a defect that is already there.", "at_100_C": {"easiest direction": {"r²SCAN": -21.3, "PBEsol": -23.2, "RPBE": -19.4, "spread": 3.8}, "perfect crystal": {"r²SCAN": 5.7, "PBEsol": 5.6, "RPBE": 6.5, "spread": 0.9}}, "at_400_C": {"easiest direction": {"r²SCAN": -5.8, "PBEsol": -6.8, "RPBE": -4.7, "spread": 2.1}, "perfect crystal": {"r²SCAN": 9.2, "PBEsol": 9.1, "RPBE": 9.6, "spread": 0.5}}}}, "structures": {"of": "Ni in place of Si, with one Si vacancy, at the boundary, relaxed in r²SCAN", "cell_A": [[9.3358, 3.9674, 0.0], [-2.8725, 7.9348, 0.0], [0.0, 0.0, 25.8618]], "boundary_at_z_A": 12.93, "symbols": "W W W W W W W W W Si Si Si Si Si Si Si Si Si Si Si Si Si Si Si Si Si Si W W W W W W W W W W W W W W W W W W W W W W W W W W W W W W W W W W W W W W W W W W W W W Si Si Si Si Si Si Si Si Si Si Si Si Si Si Si Si Si Si Si Si Si Si Si Si Si Si Si Si Si Si Si Si Si Si Si Si Si Si Si Si Si Si Si Si Si Si Si Si Si Si Si Si Si Si Si Si Si Si Si Si Si Si Si Si Si Si Si Si Si Si Si Si Si Si Si Si Si Si Si Si Si Si Si Si Si Si Si Si Ni", "lowest_form_A": [[5.83, -1.08, 0.0], [2.89, -0.89, 1.57], [2.89, -0.89, 24.29], [7.98, 2.88, 0.0], [5.04, 3.08, 1.57], [5.04, 3.08, 24.29], [10.14, 6.85, 0.0], [7.2, 7.05, 1.57], [7.2, 7.05, 24.29], [1.05, 0.14, 0.0], [3.85, -2.56, 0.0], [2.86, 1.69, 1.21], [5.04, 0.48, 1.99], [5.04, 0.48, 23.87], [2.86, 1.69, 24.65], [3.21, 4.11, 0.0], [6.0, 1.41, 0.0], [5.01, 5.66, 1.21], [7.2, 4.45, 1.99], [7.2, 4.45, 23.87], [5.01, 5.66, 24.65], [5.36, 8.08, 0.0], [8.16, 5.38, 0.0], [7.16, 9.62, 1.21], [9.35, 8.41, 1.99], [9.35, 8.41, 23.87], [7.16, 9.62, 24.65], [2.15, 3.31, 2.97], [4.31, -0.4, 4.35], [1.44, -0.13, 5.79], [5.75, 0.13, 7.18], [2.89, 0.39, 8.61], [5.04, -3.31, 9.97], [4.31, 0.88, 11.45], [1.34, 1.1, 12.93], [4.31, 0.88, 14.41], [5.04, -3.31, 15.89], [2.89, 0.39, 17.26], [5.75, 0.13, 18.68], [1.44, -0.13, 20.08], [4.31, -0.4, 21.51], [2.15, 3.31, 22.89], [4.3, 7.28, 2.97], [6.47, 3.57, 4.36], [3.6, 3.84, 5.79], [7.9, 4.1, 7.18], [5.03, 4.35, 8.63], [7.22, 0.64, 9.98], [6.48, 4.82, 11.46], [3.47, 5.14, 12.93], [6.48, 4.82, 14.4], [7.22, 0.64, 15.88], [5.03, 4.35, 17.23], [7.9, 4.1, 18.68], [3.6, 3.84, 20.07], [6.47, 3.57, 21.51], [4.3, 7.28, 22.89], [6.45, 11.25, 2.97], [8.62, 7.54, 4.35], [5.75, 7.8, 5.79], [10.06, 8.06, 7.18], [7.19, 8.32, 8.62], [9.36, 4.62, 9.99], [8.64, 8.82, 11.38], [5.75, 9.06, 12.93], [8.64, 8.82, 14.48], [9.36, 4.62, 15.88], [7.19, 8.32, 17.24], [10.06, 8.06, 18.68], [5.75, 7.8, 20.07], [8.62, 7.54, 21.51], [6.45, 11.25, 22.89], [5.06, -2.06, 2.46], [2.14, 0.74, 3.44], [4.32, 2.17, 3.88], [4.31, -2.95, 4.86], [1.45, 2.44, 5.29], [3.6, 1.27, 6.26], [3.6, -1.27, 6.73], [5.75, -2.44, 7.7], [2.88, 2.94, 8.14], [2.87, -2.17, 9.1], [5.08, -0.74, 9.57], [2.14, 2.07, 10.65], [2.19, -0.45, 10.97], [4.34, -1.68, 11.72], [6.64, 2.23, 11.73], [4.34, -1.68, 14.14], [2.19, -0.45, 14.89], [2.14, 2.07, 15.22], [5.08, -0.74, 16.29], [2.87, -2.17, 16.77], [2.88, 2.94, 17.72], [5.75, -2.44, 18.16], [3.6, -1.27, 19.13], [3.6, 1.27, 19.6], [1.45, 2.44, 20.57], [4.31, -2.95, 21.0], [4.32, 2.17, 21.98], [2.14, 0.74, 22.42], [5.06, -2.06, 23.4], [7.22, 1.9, 2.46], [4.29, 4.71, 3.44], [6.47, 6.14, 3.88], [6.46, 1.02, 4.87], [3.6, 6.41, 5.29], [5.75, 5.23, 6.27], [5.75, 2.7, 6.74], [7.91, 1.53, 7.69], [5.04, 6.9, 8.15], [5.03, 1.79, 9.13], [7.21, 3.23, 9.56], [4.31, 6.03, 10.63], [4.18, 3.48, 10.95], [8.43, 3.81, 12.93], [3.48, 7.7, 12.94], [6.64, 2.23, 14.13], [4.18, 3.48, 14.92], [4.31, 6.03, 15.23], [7.21, 3.24, 16.3], [5.03, 1.79, 16.73], [5.04, 6.9, 17.72], [7.91, 1.53, 18.17], [5.75, 2.7, 19.12], [5.75, 5.23, 19.6], [3.6, 6.41, 20.57], [6.46, 1.02, 21.0], [6.47, 6.14, 21.98], [4.29, 4.71, 22.42], [7.22, 1.9, 23.4], [9.37, 5.87, 2.46], [6.44, 8.68, 3.44], [8.63, 10.11, 3.88], [8.62, 4.98, 4.86], [5.76, 10.37, 5.29], [7.9, 9.2, 6.27], [7.91, 6.66, 6.74], [10.06, 5.5, 7.7], [7.2, 10.88, 8.13], [7.18, 5.76, 9.13], [9.38, 7.18, 9.56], [6.48, 9.98, 10.51], [6.43, 7.4, 11.14], [8.63, 6.24, 11.74], [10.59, 7.74, 12.94], [7.7, 10.51, 12.93], [8.63, 6.24, 14.12], [6.43, 7.4, 14.72], [6.48, 9.98, 15.35], [9.38, 7.18, 16.31], [7.18, 5.76, 16.73], [7.2, 10.88, 17.73], [10.06, 5.5, 18.16], [7.91, 6.66, 19.13], [7.9, 9.2, 19.59], [5.76, 10.37, 20.57], [8.62, 4.98, 21.0], [8.63, 10.11, 21.98], [6.44, 8.68, 22.42], [9.37, 5.87, 23.4], [5.0, 3.05, 12.93]], "top_of_the_easiest_route_A": [[5.83, -1.08, 0.0], [2.89, -0.89, 1.57], [2.89, -0.89, 24.29], [7.98, 2.88, 0.0], [5.04, 3.08, 1.57], [5.04, 3.08, 24.29], [10.14, 6.85, 0.0], [7.2, 7.05, 1.57], [7.2, 7.05, 24.29], [1.05, 0.14, 0.0], [3.85, -2.56, 0.0], [2.86, 1.69, 1.21], [5.04, 0.48, 1.99], [5.04, 0.48, 23.87], [2.86, 1.69, 24.65], [3.21, 4.11, 0.0], [6.0, 1.41, 0.0], [5.01, 5.66, 1.21], [7.2, 4.45, 1.99], [7.2, 4.45, 23.87], [5.01, 5.66, 24.65], [5.36, 8.08, 0.0], [8.16, 5.38, 0.0], [7.16, 9.62, 1.21], [9.35, 8.41, 1.99], [9.35, 8.41, 23.87], [7.16, 9.62, 24.65], [2.14, 3.31, 2.96], [4.3, -0.4, 4.34], [1.42, -0.14, 5.76], [5.73, 0.12, 7.16], [2.88, 0.35, 8.52], [4.98, -3.32, 10.03], [4.34, 0.84, 11.4], [1.46, 1.04, 13.06], [4.36, 0.9, 14.51], [5.08, -3.32, 15.88], [2.92, 0.4, 17.28], [5.77, 0.13, 18.7], [1.46, -0.13, 20.09], [4.33, -0.4, 21.52], [2.15, 3.32, 22.9], [4.29, 7.28, 2.96], [6.46, 3.56, 4.34], [3.57, 3.83, 5.77], [7.88, 4.09, 7.15], [5.0, 4.35, 8.56], [7.17, 0.63, 9.96], [6.35, 4.82, 11.32], [3.52, 5.06, 12.95], [6.51, 4.87, 14.46], [7.24, 0.65, 15.9], [5.07, 4.37, 17.26], [7.92, 4.1, 18.7], [3.62, 3.84, 20.09], [6.48, 3.57, 21.52], [4.31, 7.28, 22.9], [6.45, 11.25, 2.95], [8.61, 7.53, 4.34], [5.73, 7.8, 5.76], [10.03, 8.05, 7.16], [7.15, 8.32, 8.56], [9.25, 4.56, 9.96], [8.56, 8.93, 11.36], [5.66, 9.01, 12.94], [8.65, 8.82, 14.49], [9.39, 4.64, 15.92], [7.22, 8.33, 17.26], [10.08, 8.06, 18.7], [5.77, 7.81, 20.09], [8.63, 7.54, 21.52], [6.46, 11.25, 22.9], [5.06, -2.06, 2.46], [2.12, 0.74, 3.43], [4.31, 2.17, 3.87], [4.29, -2.96, 4.85], [1.43, 2.43, 5.29], [3.57, 1.27, 6.24], [3.57, -1.28, 6.72], [5.7, -2.47, 7.69], [2.83, 2.92, 8.19], [2.82, -2.16, 9.08], [5.02, -0.78, 9.51], [2.12, -0.35, 10.94], [4.31, -1.67, 11.73], [6.16, -0.14, 12.88], [3.34, 2.55, 12.86], [4.37, -1.66, 14.16], [2.19, -0.48, 14.92], [2.16, 2.06, 15.36], [5.1, -0.74, 16.35], [2.9, -2.18, 16.78], [2.91, 2.95, 17.76], [5.77, -2.44, 18.19], [3.62, -1.27, 19.15], [3.61, 1.27, 19.62], [1.46, 2.44, 20.59], [4.32, -2.95, 21.01], [4.33, 2.17, 22.0], [2.14, 0.74, 22.43], [5.07, -2.06, 23.41], [7.21, 1.9, 2.45], [4.28, 4.71, 3.43], [6.46, 6.14, 3.87], [6.44, 1.01, 4.85], [3.58, 6.4, 5.28], [5.72, 5.23, 6.24], [5.72, 2.68, 6.71], [7.87, 1.52, 7.66], [5.01, 6.9, 8.1], [4.95, 1.77, 9.09], [7.18, 3.21, 9.5], [4.24, 6.02, 10.47], [4.26, 3.46, 10.91], [6.48, 2.28, 11.7], [8.43, 4.06, 12.58], [5.52, 6.54, 12.9], [6.57, 2.3, 14.13], [4.35, 3.48, 14.88], [4.33, 6.02, 15.35], [7.26, 3.24, 16.32], [5.06, 1.8, 16.78], [5.07, 6.92, 17.75], [7.92, 1.54, 18.18], [5.78, 2.7, 19.15], [5.77, 5.24, 19.61], [3.62, 6.41, 20.59], [6.48, 1.02, 21.02], [6.48, 6.14, 21.99], [4.3, 4.71, 22.43], [7.22, 1.91, 23.41], [9.37, 5.87, 2.45], [6.44, 8.68, 3.43], [8.62, 10.11, 3.87], [8.6, 4.98, 4.85], [5.74, 10.37, 5.27], [7.88, 9.2, 6.24], [7.88, 6.65, 6.7], [10.06, 5.48, 7.72], [7.16, 10.89, 8.13], [7.15, 5.75, 9.1], [9.27, 7.15, 9.47], [6.4, 10.01, 10.49], [6.53, 7.44, 10.94], [10.55, 7.83, 13.07], [7.6, 10.53, 12.94], [8.7, 6.2, 14.0], [6.51, 7.45, 14.88], [6.46, 10.0, 15.34], [9.39, 7.18, 16.31], [7.22, 5.76, 16.76], [7.22, 10.89, 17.75], [10.08, 5.5, 18.19], [7.93, 6.67, 19.15], [7.92, 9.2, 19.61], [5.77, 10.38, 20.58], [8.63, 4.99, 21.01], [8.64, 10.11, 21.99], [6.45, 8.68, 22.43], [9.38, 5.87, 23.41], [0.24, 2.61, 11.56]]}, "run_times": ["search for forms and paths on the learned potential PET-MAD (161 atoms): 2,526 s on 16 vCPUs (Intel Xeon).", "r²SCAN relaxations of forms, paths and saddles in the DFT code, 15 runs (161 atoms): 22 to 245 s each on one H100.", "force constants on the learned potential PET-MAD, from which DFT's optimiser starts, 12 runs (161 atoms): 68 to 304 s each on 8 vCPUs (AMD EPYC, Intel Xeon).", "search for forms and paths on the learned potential PET-MAD, 11 runs (80 to 161 atoms): 3 to 1,646 s each on 8 vCPUs (AMD EPYC, Intel Xeon).", "r²SCAN single point, with a search for lower electronic states, in the DFT code, 22 runs (80 to 432 atoms): 21 to 70 s each on one H100.", "r²SCAN single point, with a search for lower electronic states, in the DFT code (161 atoms): 705 s on 32 vCPUs (AMD EPYC 9755).", "PBEsol stresses of the perfect crystal, for its lattice, in the DFT code (3 atoms): 22 s on 16 vCPUs (AMD EPYC).", "PBEsol single point, with a search for lower electronic states, in the DFT code, 7 runs (161 to 432 atoms): 17 to 34 s each on one H100.", "RPBE stresses of the perfect crystal, for its lattice, in the DFT code (3 atoms): 25 s on 16 vCPUs (AMD EPYC).", "RPBE single point, with a search for lower electronic states, in the DFT code, 7 runs (161 to 432 atoms): 18 to 37 s each on one H100.", "r²SCAN relaxations of forms, paths and saddles in the DFT code, 9 runs (80 atoms): 364 to 2,047 s each on 8 vCPUs (AMD EPYC, AMD EPYC 9755, Intel Xeon 6975P-C).", "PBEsol single point, with a search for lower electronic states, in the DFT code, 5 runs (80 to 81 atoms): 102 to 208 s each on 8 vCPUs (AMD EPYC, AMD EPYC 9755).", "RPBE single point, with a search for lower electronic states, in the DFT code, 5 runs (80 to 81 atoms): 143 to 335 s each on 8 vCPUs (AMD EPYC 9755, Intel Xeon Platinum 8259CL).", "r²SCAN single point, with a search for lower electronic states, in the DFT code (81 atoms): 254 s on 8 vCPUs (AMD EPYC).", "r²SCAN relaxation (80 atoms): 259 s on 8 vCPUs (AMD EPYC 9755).", "r²SCAN relaxation (431 atoms): 53 s on one H100."]}